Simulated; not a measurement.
{"formula": "LaCu3Si", "space_group": "Cmcm", "property": "orbital make-up of the electronic states", "method": {"name": "r²SCAN, with Löwdin's projections of the states", "program": "our DFT code", "known_error": "In our tests on 61 crystals, our DFT code and VASP agreed within 0.05 eV on a centre and 1 point on a share nine times in ten, but another choice of orbitals often changes a share by 10 to 60% of itself, and typically moves a centre by 0.1 eV, or by 0.3 for an early metal's d and 0.7 for a metal's p."}, "notes": ["Our DFT code projects the states on free atoms' orbitals, made orthogonal by Löwdin's method, and our own script averages over energy, so counts and shares are approximate.", "A shell's centre is the mean energy of the middle 80% of its filled states, over all its element's atoms, and its marks are the means around their 10% and 90% points. Its count includes its share of the bonds, so a formally empty shell has one too.", "Energies are from the Fermi level, and states are counted down to −12 eV, or −17 for La 5d and Si 3p. A shell may have gaps between its marks, so its centre is a mean and needn't be a level. Weight in a distant band can pull a mark far out, and the centre too.", "Densities of states are of both spins, and are converged to about 5%, except beside narrow peaks and in dips. Those at the Fermi level are averaged over about 0.1 eV, so beside a steep edge they take in its tail.", "The rest of the states lies in shells that aren't named, such as most elements' outer s, or in no orbital, as between the atoms. Most metals' empty p shells aren't projected on, so their neighbours' counts and shares take in part of that weight.", "The d shell of La is wide enough to take in part of the neighbours' states, so its weight in the filled states and at the Fermi level can be too high.", "The f shell of La is empty in the free atom, so its count is mixed in from other states, and its weight in the filled states and at the Fermi level depends much on the projection."], "values": {"filled_shells": {"La 5d": {"electrons_per_atom": 2.4, "centre_eV": -2.37, "lower_mark_eV": -6.3, "upper_mark_eV": -0.2}, "La 4f": {"electrons_per_atom": 0.2, "centre_eV": -1.94, "lower_mark_eV": -4.4, "upper_mark_eV": -0.2}, "Cu 3d": {"electrons_per_atom": 9.7, "centre_eV": -3.0, "lower_mark_eV": -3.9, "upper_mark_eV": -1.9}, "Si 3p": {"electrons_per_atom": 3.4, "centre_eV": -2.77, "lower_mark_eV": -5.6, "upper_mark_eV": -0.3}}, "states_at_the_fermi_level_per_eV_per_atom": 0.45, "mean_states_per_eV_per_atom_in_ranges_from_the_fermi_level": {"−1.5 to 0 eV": 0.58, "−0.3 to 0 eV": 0.71, "0 to 0.3 eV": 0.41, "0 to 1.5 eV": 0.39}, "shares_at_the_fermi_level_percent": {"La 5d": 34, "Si 3p": 24, "Cu 3d": 16, "La 4f": 3, "the rest": 23}, "states_at_the_fermi_level_per_eV_per_atom_of_its_element": {"La 5d": 0.76, "La 4f": 0.074, "Cu 3d": 0.12, "Si 3p": 0.53}}, "structure": {"cell": {"a": 6.132, "b": 9.473, "c": 5.919}, "sites": [["La", "4c", 0, 0.234, 0.25], ["Cu", "4c", 0, 0.8918, 0.25], ["Cu", "8e", 0.2868, 0, 0], ["Si", "4c", 0, 0.6425, 0.25]], "relaxed_in": "r²SCAN", "starting_structure": "a calculated one from the Alexandria database"}, "ground_state": {"method": "r²SCAN", "program": "our DFT code", "energy_above_hull_meV_per_atom": 55, "magnetic_order": "none"}, "notes_on_the_results": {"notes": ["Within 1.5 eV of the Fermi level the density of states, per eV and atom and averaged over about 0.1 eV, is highest (0.81) at −0.25 eV. It stays above half of that from −1.28 to +0.08 eV. Within 1.5 eV of the Fermi level it is lowest (0.32) at +0.65 eV."]}, "run_times": {"this_property": ["Our DFT code, r²SCAN single point with density of states (10 atoms, 294 k-points, 1,859-point k-mesh for the density of states): 44 s on 16 vCPUs (Intel Xeon)."]}}